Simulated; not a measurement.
{"formula": "C20H16Br2", "space_group": "P-1", "property": "spin–orbit splittings at the band edges", "method": {"name": "r²SCAN with spin–orbit coupling", "program": "dft", "known_error": "In our tests on 11 semiconductors with no atom heavier than tellurium, r²SCAN's split-off energies were typically 5% under the measured ones (in Carrier and Wei, arXiv:cond-mat/0403409), while its gaps are usually too narrow, and its spin splittings have had only one test against measurement (Sakano et al., arXiv:1205.3005)."}, "notes": ["The bands, and so the gap, were made self-consistent with spin–orbit coupling, with no atom moved.", "The crystal has an inversion, which with time reversal keeps every level twofold, so no band's spins are split.", "Coordinates of k are in the reciprocal axes of the conventional cell.", "The remaining notes are on the crystal's structure and ground state.", "In a crystal of molecules, the gap in r²SCAN+rVV10 was typically 35 to 45% narrower than by G₀W₀ in our tests."], "values": {"r²SCAN_gap_without_the_coupling_eV": 3.23, "r²SCAN_gap_with_the_coupling_eV": 3.23, "valence_top_at": "near k = (0, 0.42, 0.08)", "conduction_bottom_at": "zone-boundary point k = (0.5, 0, 0)", "valence_spin_splitting_meV": 0, "valence_spin_splitting_coefficient_α_eV_Å": 0, "conduction_spin_splitting_meV": 0, "conduction_spin_splitting_coefficient_α_eV_Å": 0}, "structure": {"cell": {"a": 4.231, "b": 7.487, "c": 12.464, "alpha": 94.97, "beta": 98.7, "gamma": 95.92}, "sites": [["C", "2i", -0.0026, 0.315, 0.4816], ["C", "2i", 0.0329, 0.6094, 0.4143], ["C", "2i", 0.0303, 0.422, 0.3976], ["C", "2i", 0.0524, 0.1844, 0.8553], ["C", "2i", 0.0751, 0.7276, 0.3273], ["C", "2i", 0.1091, 0.3032, 0.778], ["C", "2i", 0.1821, 0.9628, 0.169], ["C", "2i", 0.3064, 0.8796, 0.3511], ["C", "2i", 0.3614, 0.9959, 0.2734], ["C", "2i", 0.3748, 0.4522, 0.8095], ["H", "2i", 0.0013, 0.1703, 0.4665], ["H", "2i", 0.0589, 0.3588, 0.3185], ["H", "2i", 0.1991, 0.21, 0.9356], ["H", "2i", 0.227, 0.0521, 0.1077], ["H", "2i", 0.4528, 0.9011, 0.4314], ["H", "2i", 0.4558, 0.5134, 0.7412], ["H", "2i", 0.4244, 0.5859, 0.1356], ["H", "2i", 0.4517, 0.8904, 0.707], ["Br", "2i", 0.2372, 0.6568, 0.899]], "relaxed_in": "r²SCAN+rVV10", "starting_structure": "a measured one from the Crystallography Open Database"}, "ground_state": {"method": "r²SCAN+rVV10", "program": "dft", "energy_above_hull_meV_per_atom": 137, "magnetic_order": "none"}, "notes_on_the_results": {"notes": ["Without the coupling, neither edge is a threefold level that lies clear of the other bands, so no split-off energy is given."]}, "run_times": {"this_property": ["r²SCAN single point, 2 runs (38 atoms): 5 s (30 k-points) and 11 s (108 k-points) on 16 vCPUs (AMD EPYC).", "r²SCAN single point with band energies, 2 runs (38 atoms, 30 k-points): 10 s (bands at 66 k-points) and 17 s (bands at 126 k-points) on 16 vCPUs (AMD EPYC).", "r²SCAN+SOC single point with band energies (38 atoms, 30 k-points, with a search for the band edges over many further k-points): 22 s on 16 vCPUs (AMD EPYC).", "Together these used 17 vCPU-minutes."]}}